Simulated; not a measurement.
{"film": "amorphous In–Ga–Zn oxide (In:Ga:Zn = 5:1:6)", "defect": "one H in an oxygen vacancy", "method": "Plane-wave PAW DFT in VASP 6.6.1, with the potentials In_d, Ga_d_GW, Zn, O and H, at 450 eV, in a periodic amorphous cell of about 72 metal atoms, made self-consistent at the one k-point (¼, ¼, ¼). Each run begins with a rough one in PBEsol, which in a charged cell gives a BRMIX warning, as it starts from neutral atoms. Every run is a single point at a structure that r²SCAN relaxed in our DFT code, in a cell that a learned potential had quenched. A defect's structure is a minimum from a search about one site. It needn't be the lowest there, nor its charge the stable one. The cell has one defect for about 100 O, and a uniform background cancels any charge. Its O are matched to the perfect film's by the least movement, which also names any vacant site, and a distance from the defect is from the nearest of that site and its H. r²SCAN and LAK are meta-GGAs, and HSE06 is a screened hybrid. A shift is a core electron's binding energy, as XPS sees it, less its element's mean in the perfect cell. An initial-state shift has no hole, and is that of the depth of r²SCAN's 1s level, for the metals too. A shift with the hole comes from the cost in total energy of taking an electron from one atom's O 1s, In 3d, Ga 2p or Zn 2p shell and out of the cell, while the valence electrons relax, without spin, and the atoms and the other core electrons are held. That cost less the 1s level's depth is set against its mean over eight O, or two atoms of that metal, drawn at random from the perfect cell, and the difference is added to the initial-state shift. A defect's cell is aligned with the perfect one on the levels of the half of the atoms that lie furthest from the defect. The atoms described are any hydroxyl's O, the nearest metal to any H on metal and, where electrons are trapped, the nearby metal or pair of metals whose spheres gain most s electrons in r²SCAN. Beside an H, those must also match the metals that hold the electrons in our DFT code. If that leaves no O or no metal, the most changed one is added, which is that within 4 Å whose 1s level the defect moves most, up or down. In, Ga and Zn count as bonded to O within 2.65, 2.35 and 2.5 Å, and to H within 2.45, 2.2 and 2.25, and H to O within 1.3.", "film's_making": "The film is modelled by 7 cubic, periodic and stoichiometric cells of 162 atoms, with no surface and no hydrogen of their own. A learned potential cooled each from a melt, at 10 K/ps from 1,900 to 700 K, at no pressure. 1 more of this film's cells was dropped for beginning to crystallise. r²SCAN relaxed the cells to zero pressure, though a cube keeps a shear stress of about 1 GPa, and aged them: it put a vacancy (neutral, and +2) or a proton at each O, or a hydride beside each metal atom, relaxed, undid that and relaxed again, and kept any form that was over 0.04 eV lower with no O–O or metal–metal bond. A wider search can still find lower ones. A sputtered or ALD film isn't made so, and its structure may differ.", "known_errors": "An initial-state shift can have the wrong sign beside a defect: in our first 450 or so defects, r²SCAN's hole added 0.4 to 1.0 eV at a hydroxyl, and took 0.3 to 1.0 eV from a metal with trapped electrons, 0.2 ± 0.1 from a hydride's metal and 0.1 ± 0.2 from an O beside a vacancy. Beside a charged defect that was alone, with no free carriers, the shifts would be roughly 0.2 eV higher for each positive charge and lower for each negative one, which can be 100% of them, and that isn't added. The few drawn atoms leave the zero of the shifts with a hole unsure by about 0.04 eV, or 8% of a shift of 0.5 eV. In five defects' cells, a cutoff of 600 eV or four k-points moved r²SCAN's shifts by at most 0.01 eV, or 2% of their mean size. Between gases, such shifts were within about 5% of those of PySCF with all electrons, though each metal had only two or three gases. No larger cell was tried, and no second code has repeated a film.", "lab_check": "Against hydroxyls' measured O 1s shifts in eight crystalline hydroxides and oxyhydroxides, r²SCAN's were 14% (0.16 eV) off on average, mostly too small, which passes our bar of 25%. LAK's and HSE06's were 12% off. In amorphous InGaZnO₄, ZnGa₂O₄ and ZnAl₂O₄, seven separations of O 1s from a metal's line, less the same in that metal's own oxide, were 92% (0.23 eV) off in r²SCAN, which misses that bar, though the sources themselves scatter by 0.1 to 0.3 eV. The shifts of metal–metal bonds in GaSe and InSe had the right sign and were 33% too small, but are too few for a test. No shift at a vacancy or a hydride was checked.", "series": "XPS shifts: single H atoms in oxygen vacancies in amorphous In–Ga–Zn oxide (In:Ga:Zn = 5:1:6)", "cell": {"name": "cell 4, site 81, from a later search", "atoms_with_no_defect": "In30 Ga6 Zn36 O90", "side_Å": 12.75, "film's_density_g/cm³": 6.14}, "charge": "−1", "hydrogen_is": "H on metal", "metals_about_the_vacant_site_in_the_perfect_film": "In2Zn2", "atoms_within_4_Å_of_the_defect_or_described_below,_by_their_numbers_in_this_cell,_xyz_in_Å": "the vacant site: 1.94 0.43 0.62; H 161: 0.00 0.00 0.00; In 1: 2.71 -0.66 1.15; Zn 62: 0.18 0.07 1.86; In 12: -0.77 0.75 -1.69; O 96: -1.60 -0.81 1.56; O 146: 0.85 2.07 -1.23; Zn 64: 3.74 2.24 1.20; In 26: -1.41 -2.22 0.01; O 120: 3.60 0.79 2.63; Zn 43: 0.67 2.76 0.64; In 20: 2.54 1.02 -1.90; Zn 41: -2.13 1.12 1.17; O 157: -1.89 -1.03 -1.67; O 103: -0.54 2.05 1.98; O 126: -2.13 1.98 -0.59; O 104: 3.88 2.30 -0.79; O 100: 0.80 -0.13 -2.95; O 92: 1.43 -2.28 1.93; O 109: 3.08 -1.09 -1.95; O 147: 4.54 -1.44 0.35; O 74: 2.32 3.59 1.34; O 81: 0.14 -3.14 -0.94; O 145: 0.82 -0.15 3.73; In 14: 1.19 -2.16 -2.40; Zn 71: 2.33 1.07 4.07; Zn 48: 5.59 0.17 -0.20; O 82: 5.67 1.53 1.31", "about_this_form": ["This form is a minimum in r²SCAN, but not in HSE06. Relaxing it in HSE06 in our DFT code led to another structure, with a move of 1.2 Å and a formation energy about 0.2 eV lower. All values here, HSE06's included, are at r²SCAN's structure.", "A wider search in r²SCAN has since found a lower form at this site and charge.", "In r²SCAN this form's highest filled level lies over the conduction edge or within 0.3 eV of it, so in a larger cell the band may take its electrons.", "Its H is bonded as at charge +1, and metals nearby trap the two further electrons. Except in Ga-rich films with no In, such forms nearly always lie over their site's form at +1 in HSE06, even with the Fermi level at the conduction edge."], "atoms": [{"line": "O 1s of atom 92", "is": "the most changed O within 4 Å", "neighbours_(and_how_many_O_each_metal_has)": "In at 2.12 Å (5 O), In at 2.15 Å (6 O), In at 2.21 Å (3 O)", "from_the_defect_Å": 3.06, "in_the_perfect_film": "In at 2.10 Å (5 O), In at 2.13 Å (5 O), In at 2.17 Å (6 O)", "moved_from_there_Å": 0.13, "initial-state_shift_in_r²SCAN_eV": -0.25, "of_which_the_change_from_the_perfect_film_eV": -0.23, "shift_with_the_hole_eV": {"r²SCAN": -0.67, "LAK": -0.68, "HSE06": -0.71}}, {"line": "Zn 2p of atom 62", "is": "the nearest metal to an H on metal", "neighbours": "O at 1.99, 2.01 and 2.12 Å; H at 1.87 Å; nearest metal Zn at 2.64 Å", "from_the_defect_Å": 1.87, "in_the_perfect_film": "O at 1.98, 1.99, 2.02 and 2.08 Å; nearest metal Zn at 2.78 Å", "moved_from_there_Å": 0.28, "initial-state_shift_in_r²SCAN_eV": 0.86, "of_which_the_change_from_the_perfect_film_eV": 0.7, "shift_with_the_hole_eV": {"r²SCAN": 0.2, "LAK": 0.16, "HSE06": 0.14}}, {"line": "In 3d of atom 1", "is": "a metal with a share of the trapped electrons", "neighbours": "O at 2.14, 2.21 and 2.25 Å; nearest metal Zn at 2.72 Å", "from_the_defect_Å": 1.44, "in_the_perfect_film": "O at 2.09, 2.10, 2.12, 2.14 and 2.48 Å; nearest metal Zn at 2.93 Å", "moved_from_there_Å": 0.72, "s_electrons_gained_in_r²SCAN": 0.23, "initial-state_shift_in_r²SCAN_eV": 0.37, "of_which_the_change_from_the_perfect_film_eV": 0.08, "shift_with_the_hole_eV": {"r²SCAN": -0.46, "LAK": -0.47, "HSE06": -0.51}}], "other_atoms_within_4_Å": {"columns": "the atom (and its neighbours), its distance from the defect in Å, its initial-state shift in r²SCAN, and the change in that from the perfect film, in eV", "rows": ["In 12 (5 O and 1 H, was 5 O) 2.00 -0.25 -0.22", "O 96 (InZn3) 2.37 0.13 -0.17", "O 146 (In2Zn2) 2.55 0.04 0.00", "Zn 64 (4 O, was 5 O) 2.62 0.35 0.25", "In 26 (5 O) 2.63 0.12 0.16", "O 120 (InZn3) 2.63 -0.03 -0.16", "Zn 43 (4 O) 2.65 0.11 0.22", "In 20 (5 O, was 6 O) 2.66 0.43 0.26", "Zn 41 (4 O) 2.68 0.01 0.16", "O 157 (In2Zn) 2.73 -0.37 -0.20", "O 103 (Zn4) 2.90 0.17 0.08", "O 126 (InGaZn) 2.97 0.39 -0.05", "O 104 (InGaZn) 3.04 0.09 0.18", "O 100 (In3Ga) 3.06 0.09 0.01", "O 109 (In4) 3.20 0.02 0.05", "O 147 (In2Zn2) 3.22 0.23 0.03", "O 74 (InZn3) 3.26 -0.10 0.09", "O 81 (In2Zn) 3.28 0.03 0.07", "O 145 (InZn3) 3.35 0.30 0.01", "In 14 (5 O) 3.44 0.02 0.13", "Zn 71 (4 O) 3.52 -0.22 -0.04", "Zn 48 (4 O) 3.75 0.29 0.09", "O 82 (InZn3) 3.95 0.21 0.05"]}, "initial-state_shifts_in_r²SCAN_of_the_cell's_89_O": {"mean_change_from_the_perfect_film_of_the_15_within_4_Å_eV": -0.02, "greatest_eV": {"here": 1.03, "at_the_same_sites_in_the_perfect_film": 1.01}, "number_over_+0.8_eV": {"here": 1, "at_the_same_sites_in_the_perfect_film": 1}}, "rough_addition_to_the_shifts_beside_the_defect_if_it_were_alone,_with_no_background_or_free_carriers,_as_a_point_charge_in_the_film's_calculated_static_permittivity_eV": -0.2, "mean_seconds_for_one_hole_on_16_vCPUs,_with_the_last_two_starting_from_r²SCAN's_orbitals": {"the start in PBEsol": 205, "r²SCAN": 350, "LAK": 498, "HSE06": 2513}, "run_times": ["r²SCAN ground state, with core levels and field gradients, in VASP, 2 runs (162 atoms): 558 to 669 s each on 16 vCPUs (AMD EPYC).", "single points with a core hole in r²SCAN, then LAK, then HSE06, in VASP, 3 runs (162 atoms): 2,428 to 4,474 s each on 16 vCPUs (AMD EPYC, Intel Xeon).", "LAK ground state, with core levels and field gradients, in VASP (162 atoms): 672 s on 16 vCPUs (AMD EPYC).", "HSE06 ground state, with core levels and field gradients, in VASP (162 atoms): 2,347 s on 16 vCPUs (Intel Xeon)."]}